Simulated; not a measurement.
{"formula": "RuIr3Cu2B3", "space_group": "Amm2", "property": "Mössbauer parameters", "of": {"nucleus": "193Ir"}, "method": {"name": "r²SCAN", "program": "dft", "known_error": "These runs use the DFT code's usual PAW data, as the ground state did."}, "notes": ["The hyperfine field rests on the calculated magnetic order, leaves out its orbital and dipolar parts, which can be as large, and isn't given as a value. It has hardly been tested at this nucleus, and may be several times off.", "Spin–orbit coupling is left out, which can move the gradients at and beside Ir. In our tests it moved some heavy elements' by next to nothing, and Bi's in Bi₂Se₃ by over half.", "The gradients are those of the magnetic state, whose order, uneven filling of the orbitals or slight distortion can give a site a gradient or an asymmetry that the structure's symmetry forbids."], "caution": "The crystal's structure or ground state is in some doubt; see the notes after the results.", "values": {"sites": {"Ir1": {"isomer_shift_mm_per_s": -0.4, "quadrupole_splitting_mm_per_s": -1.7, "Vzz_1e21_V_per_m2": -10.7, "asymmetry": 0.44, "Vzz_axis": "along a", "contact_hyperfine_field_T": null}, "Ir2": {"isomer_shift_mm_per_s": -0.14, "quadrupole_splitting_mm_per_s": -0.69, "Vzz_1e21_V_per_m2": -4.48, "asymmetry": 0.12, "Vzz_axis": "along a", "contact_hyperfine_field_T": null}, "Ir3": {"isomer_shift_mm_per_s": -0.54, "quadrupole_splitting_mm_per_s": -1.62, "Vzz_1e21_V_per_m2": -9.94, "asymmetry": 0.61, "Vzz_axis": "along a", "contact_hyperfine_field_T": null}}, "mean_isomer_shift_mm_per_s": -0.36}, "structure": {"cell": {"a": 2.811, "b": 2.823, "c": 25.291}, "sites": [["Ru", "2a", 0, 0, 0], ["Ir", "2a", 0, 0, 0.3997], ["Ir", "2b", 0.5, 0, 0.0999], ["Ir", "2b", 0.5, 0, 0.7001], ["Cu", "2a", 0, 0, 0.2715], ["Cu", "2b", 0.5, 0, 0.8276], ["B", "2a", 0, 0, 0.164], ["B", "2b", 0.5, 0, 0.5371], ["B", "2b", 0.5, 0, 0.9335]], "relaxed_in": "r²SCAN", "starting_structure": "a calculated one, made by putting other elements into a structure from the Materials Project or the Crystallography Open Database and relaxing it with the learned potential PET-OMat"}, "ground_state": {"method": "r²SCAN", "program": "dft", "energy_above_hull_meV_per_atom": 19, "magnetic_order": "ferromagnetic", "kind_of_order_is_decided_in_this_method": false}, "notes_on_the_results": {"notes": ["The parameters are for atoms at rest. Velocities are for the γ ray of 73 keV. The splitting has the sign of eQVzz, for the ground level's tabulated quadrupole moment Q of +751 mb (Stone, IAEA, INDC(NDS)-0833, 2021). A site's number counts its element's sites in the structure's order.", "At Ir1 the calculation gives a contact hyperfine field of −2.1 T, counted as positive along the crystal's net spin moment.", "At Ir2 the calculation gives a contact hyperfine field of −0.8 T, counted as positive along the crystal's net spin moment.", "At Ir3 the calculation gives a contact hyperfine field of −0.2 T, counted as positive along the crystal's net spin moment.", "By Löwdin's projections in the DFT code, Ir1's d orbitals hold 7.91 electrons, and dxy + dx²−y² − (dxz + dyz)/2 − dz² is +0.10, with z along the axis of Vzz; Ir2's d orbitals hold 7.81 electrons, and dxy + dx²−y² − (dxz + dyz)/2 − dz² is −0.08, with z along the axis of Vzz; Ir3's d orbitals hold 7.94 electrons, and dxy + dx²−y² − (dxz + dyz)/2 − dz² is +0.12, with z along the axis of Vzz. These counts move charge from anions to cations, so they compare only between sites with like neighbours, and to about 0.03 electron. A positive imbalance makes Vzz more positive, but uneven p orbitals, which aren't counted, often outweigh it.", "The isomer shift is against Ir metal, from the density at the nucleus by a straight line that is fitted to the measured shifts of 7 sites. So few sites make the known error itself unsure, and five of them are complex ions, which we calculated in salts of our own choice.", "The remaining notes are on the crystal's structure and ground state.", "The magnetic order is undecided, since the lowest states are too close to rank with confidence. DFT often gives a metal weak moments that the real one lacks, so this one's may not be real.", "We don't give the band gap with spin–orbit coupling, which is in doubt."]}, "run_times": {"this_property": ["r²SCAN single point with electric field gradients (9 atoms, 4,048 k-points, spin-polarised): 4.8 min on 16 vCPUs (Intel Xeon).", "r²SCAN single point with electric field gradients on a coarser k-mesh as a check (9 atoms, 1,872 k-points, spin-polarised): 3.8 min on 16 vCPUs (Intel Xeon).", "r²SCAN single point (9 atoms, 864 k-points, spin-polarised): 75 s on 16 vCPUs (AMD EPYC).", "Together these used 2.6 vCPU-hours."]}}